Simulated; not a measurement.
{"material": "amorphous SiO₂/largely crystalline HfO₂ with an oxide layer of 75% V and 25% Nb", "family": "dipole layers between amorphous silica and largely crystalline hafnia", "design": {"dopant": "V", "codopant": "Nb", "share": 25}, "added_cations_1e14_per_cm2": {"Nb": 1.81, "V": 5.44}, "method": "Learned potentials made this structure. NEP89 quenched the two films, and PET-MAD relaxed them, and then, with every mass set to 25 u, melted the middle of the stack at 5000 K, held it at 3200 K for 4.5 ps, cooled it to 1400 K in 9 ps and then to 100 K, and relaxed it. r²SCAN at 500 eV (PAW, Γ point, dipole correction) then relaxed it for up to 12 steps, towards 0.12 eV/Å. Atoms tagged 0 stayed where the potentials put them, and those tagged 2 moved as one body. The undoped stacks' and crystalline oxides' values were calculated beforehand in the DFT code, with the same PAW files. A threshold shift is the vacuum step of a blank, which is the same stack with a layer of HfO₂, less this stack's.", "check_against_measurements": "This method missed its check: for six elements, differences between mean shifts were 0.32 V off, where 0.25 was allowed and predicting no change gives 0.44. That supports a large change's direction, and not its size. The other quantities are unchecked. No measured shift was compared for Nb. No measured shift was compared for V.", "limits": "There is no silicon channel, gate metal or fixed charge, and the layer was put at the interface by hand. The potentials have no explicit long-range electrostatics. PET-MAD's energies favour large dipoles more than r²SCAN's do, so it probably exaggerates differences between layers. The slab's free faces can set its gap. The melt's height is fixed by an assumed volume for each oxide, which the added thickness mostly repeats.", "note": "This is one small glass. Its step scatters from glass to glass by 0.6 to 1.2 V, depending on the layer, so only the mean of many is a prediction. A state's shares are as the DFT code divides it among the atoms, and another division would give other shares.", "zero_of_the_shifts": "The blank only adds HfO₂ to HfO₂, which should shift nothing, yet its vacuum step lies 0.26 ± 0.05 V from that of the stack with no layer, for an unknown cause. So the zero of these shifts is unsure by about that much, and those from the blank were mostly more negative than the measured ones.", "threshold_shift_of_all_cells_V": {"mean": -0.271, "standard_error": 0.072, "cells": 125, "mean_from_the_stack_with_no_layer": -0.012}, "r2SCAN": {"vacuum_step_hafnia_less_silica_eV": -0.575, "slab_gap_eV": 1.844, "highest_filled_state_shares": {"O": 0.95, "Si": 0.0, "Hf": 0.05, "Nb": 0.0, "V": 0.0}, "lowest_empty_state_shares": {"O": 0.27, "Si": 0.01, "Hf": 0.01, "Nb": 0.08, "V": 0.63}, "threshold_shift_V": -1.349, "largest_force_left_eV_per_angstrom": 0.091, "dopants": {"Nb": {"effective_coordination_number": 4.95, "oxygen_bond_angstrom": 1.945, "share_of_its_oxygens_on_Si": 0.27, "share_of_its_oxygens_on_Hf": 0.45}, "V": {"effective_coordination_number": 3.81, "oxygen_bond_angstrom": 1.704, "share_of_its_oxygens_on_Si": 0.18, "share_of_its_oxygens_on_Hf": 0.55}}, "Si_O_Si_bridges": 44, "oxygens_on_one_Si": 8, "O_O_bonds": 0}, "structure_from_the_learned_potentials": {"cell_angstrom": [10.5, 10.5, 30.0], "elements": "O O O O O Si O Si O O O O Si O Si O Si O Si O O O O Si O Si Si Si O Si O O O Si O Si Si O Si Si O O Si O O Si O Si O O O O O O O Si Si O O O O Si O O O O O O Si O O Si O O O O Hf O Hf Hf Hf Hf O O O O O O O Hf O O O O O O Hf O Hf Hf O O O O O O Hf O O O O Hf O Hf O O O Hf O Hf O O O O Hf O O O O O Hf Hf Hf O O Hf Hf O O Hf O Hf Hf Hf O O O Nb V O O V O O O O V O O O V O O Nb O V O V O O O O", "tags": "1110100010101001100111111110100100011111110100100011001110100000010000101121112222212122212111212212111121221121212122222211221222121111121121121111111111111111111111111111", "positions_angstrom": [[5.364, 10.368, 10.495], [2.323, 7.654, 9.843], [4.146, 6.373, 11.772], [7.817, 4.798, 8.04], [1.3, 5.434, 10.809], [1.522, 1.25, 6.289], [5.402, 3.393, 7.783], [4.64, 0.647, 6.42], [5.047, 9.821, 15.406], [2.52, 8.545, 5.469], [4.383, 4.703, 9.805], [1.077, 5.396, 6.77], [4.33, 0.563, 9.459], [9.558, 6.74, 8.001], [8.636, 4.002, 6.884], [7.408, 1.212, 11.313], [3.338, 7.161, 12.912], [3.071, 0.876, 6.175], [10.462, 2.067, 8.642], [4.13, 8.46, 13.396], [1.856, 7.515, 12.384], [7.862, 6.957, 9.853], [6.274, 9.977, 12.991], [0.231, 4.214, 10.703], [2.16, 1.488, 12.221], [1.287, 7.058, 10.925], [5.484, 9.059, 14.068], [1.106, 8.886, 6.186], [9.912, 2.69, 14.624], [4.436, 5.568, 5.788], [0.708, 10.421, 5.726], [0.712, 2.996, 9.75], [4.964, 9.688, 5.786], [10.241, 6.297, 6.582], [1.336, 2.779, 5.683], [7.924, 7.283, 13.93], [4.52, 4.852, 11.4], [8.471, 9.455, 10.572], [6.009, 0.554, 11.823], [8.775, 0.525, 10.756], [3.164, 6.08, 14.134], [9.4, 4.884, 10.068], [2.011, 4.146, 6.316], [9.343, 1.13, 9.359], [1.316, 8.785, 7.813], [4.153, 4.334, 8.268], [3.81, 1.954, 10.123], [5.995, 3.208, 6.258], [0.04, 7.7, 5.804], [4.352, 5.691, 7.409], [10.287, 7.618, 10.796], [9.915, 0.812, 11.884], [7.597, 3.036, 6.153], [9.241, 5.176, 5.914], [2.99, 10.166, 9.414], [3.552, 2.184, 11.727], [8.69, 7.893, 10.902], [9.753, 3.099, 7.625], [8.133, 7.524, 12.357], [5.626, 4.54, 5.394], [3.855, 8.33, 7.708], [4.02, 8.399, 6.078], [4.667, 7.1, 5.342], [5.421, 1.825, 5.654], [1.115, 1.322, 7.834], [6.513, 7.882, 14.448], [2.792, 3.655, 7.669], [5.012, 0.698, 8.004], [2.661, 8.774, 8.73], [3.067, 4.83, 5.274], [4.897, 1.582, 12.427], [8.626, 5.834, 8.969], [2.512, 5.58, 20.947], [7.677, 8.01, 19.638], [2.285, 2.07, 24.725], [8.79, 2.367, 17.653], [1.779, 8.389, 18.148], [0.88, 2.625, 17.029], [7.535, 8.468, 24.298], [2.283, 5.881, 23.203], [0.534, 8.469, 24.301], [0.535, 3.217, 24.3], [7.535, 6.994, 22.91], [2.39, 8.945, 19.957], [0.534, 9.719, 22.716], [7.203, 5.639, 19.101], [0.535, 1.746, 22.91], [5.786, 7.323, 24.724], [0.535, 4.469, 22.718], [2.351, 1.745, 18.401], [9.282, 9.762, 24.671], [8.737, 6.718, 17.216], [1.697, 3.56, 19.235], [9.458, 4.741, 18.933], [9.284, 2.07, 24.724], [9.194, 10.496, 21.064], [4.035, 8.467, 24.301], [7.534, 1.745, 22.91], [4.951, 3.643, 16.772], [5.784, 5.881, 23.202], [3.908, 1.726, 19.681], [5.076, 9.696, 18.716], [5.619, 5.587, 21.014], [6.39, 3.074, 20.375], [2.284, 7.321, 24.726], [10.491, 8.576, 19.263], [5.783, 0.632, 23.2], [9.284, 7.321, 24.726], [7.715, 0.203, 18.728], [0.331, 9.14, 16.629], [4.032, 4.467, 22.719], [0.612, 10.038, 20.596], [7.534, 9.718, 22.714], [4.627, 0.164, 17.093], [4.032, 9.717, 22.717], [9.14, 8.14, 14.649], [2.282, 9.762, 24.674], [2.284, 0.632, 23.201], [0.535, 6.996, 22.911], [9.284, 0.633, 23.199], [5.784, 2.072, 24.725], [5.784, 4.513, 24.676], [1.041, 6.408, 18.537], [9.116, 6.019, 21.077], [7.534, 3.217, 24.301], [4.035, 1.745, 22.911], [7.756, 5.686, 14.223], [4.034, 6.994, 22.914], [7.532, 4.468, 22.717], [2.281, 4.512, 24.677], [7.929, 4.337, 20.64], [9.285, 5.882, 23.201], [5.651, 7.068, 19.591], [1.878, 2.715, 14.477], [4.302, 4.3, 18.852], [4.095, 10.09, 20.541], [4.616, 3.511, 20.685], [9.284, 4.511, 24.674], [2.297, 0.531, 21.189], [7.34, 9.749, 20.591], [5.785, 9.763, 24.673], [10.185, 2.954, 19.064], [9.379, 6.815, 19.23], [4.034, 3.217, 24.302], [3.709, 2.054, 16.87], [3.25, 4.918, 16.675], [5.973, 4.563, 12.083], [0.475, 1.818, 13.07], [7.806, 1.078, 17.34], [5.215, 4.09, 14.836], [5.838, 0.522, 21.124], [7.251, 5.9, 17.368], [2.331, 7.458, 16.309], [6.863, 4.323, 16.807], [0.089, 3.473, 12.162], [9.186, 2.839, 20.712], [9.846, 9.598, 15.392], [0.194, 0.143, 14.334], [0.609, 1.011, 19.18], [3.475, 3.766, 12.022], [0.715, 3.327, 15.481], [5.488, 8.501, 20.906], [2.675, 10.293, 17.629], [2.556, 5.44, 19.183], [6.163, 1.662, 16.997], [6.586, 4.338, 13.763], [5.94, 6.925, 17.365], [2.364, 5.941, 15.649], [0.807, 5.141, 15.494], [8.508, 0.051, 16.057], [7.391, 2.989, 13.779], [3.651, 6.985, 18.812]]}, "structure_after_r2SCAN": {"cell_angstrom": [10.5, 10.5, 30.0], "elements": "O O O O O Si O Si O O O O Si O Si O Si O Si O O O O Si O Si Si Si O Si O O O Si O Si Si O Si Si O O Si O O Si O Si O O O O O O O Si Si O O O O Si O O O O O O Si O O Si O O O O Hf O Hf Hf Hf Hf O O O O O O O Hf O O O O O O Hf O Hf Hf O O O O O O Hf O O O O Hf O Hf O O O Hf O Hf O O O O Hf O O O O O Hf Hf Hf O O Hf Hf O O Hf O Hf Hf Hf O O O Nb V O O V O O O O V O O O V O O Nb O V O V O O O O", "tags": "1110100010101001100111111110100100011111110100100011001110100000010000101121112222212122212111212212111121221121212122222211221222121111121121121111111111111111111111111111", "positions_angstrom": [[5.35, 10.386, 10.5], [2.342, 7.656, 9.84], [4.163, 6.431, 11.715], [7.817, 4.798, 8.04], [1.303, 5.451, 10.796], [1.522, 1.25, 6.289], [5.402, 3.393, 7.783], [4.64, 0.647, 6.42], [5.115, 9.901, 15.346], [2.52, 8.545, 5.469], [4.41, 4.715, 9.796], [1.077, 5.396, 6.77], [4.322, 0.575, 9.457], [9.558, 6.74, 8.001], [8.636, 4.002, 6.884], [7.402, 1.271, 11.239], [3.399, 7.249, 12.865], [3.071, 0.876, 6.175], [10.462, 2.067, 8.642], [4.185, 8.583, 13.274], [1.883, 7.532, 12.379], [7.879, 6.978, 9.846], [6.357, 10.056, 12.966], [0.236, 4.227, 10.698], [2.174, 1.53, 12.194], [1.302, 7.072, 10.923], [5.533, 9.128, 14.012], [1.106, 8.886, 6.186], [10.048, 2.758, 14.618], [4.436, 5.568, 5.788], [0.708, 10.421, 5.726], [0.707, 3.008, 9.742], [4.964, 9.688, 5.786], [10.241, 6.297, 6.582], [1.336, 2.779, 5.683], [7.981, 7.369, 13.911], [4.552, 4.902, 11.39], [8.484, 9.492, 10.552], [6.027, 0.606, 11.794], [8.781, 0.562, 10.751], [3.32, 6.226, 14.138], [9.395, 4.891, 10.073], [2.011, 4.146, 6.316], [9.35, 1.132, 9.343], [1.316, 8.785, 7.813], [4.153, 4.334, 8.268], [3.813, 1.978, 10.106], [5.995, 3.208, 6.258], [0.04, 7.7, 5.804], [4.352, 5.691, 7.409], [10.313, 7.652, 10.764], [9.899, 0.864, 11.892], [7.597, 3.036, 6.153], [9.241, 5.176, 5.914], [2.986, 10.175, 9.403], [3.566, 2.228, 11.712], [8.719, 7.933, 10.871], [9.753, 3.099, 7.625], [8.194, 7.588, 12.338], [5.626, 4.54, 5.394], [3.855, 8.33, 7.708], [4.02, 8.399, 6.078], [4.667, 7.1, 5.342], [5.421, 1.825, 5.654], [1.115, 1.322, 7.834], [6.526, 7.91, 14.374], [2.792, 3.655, 7.669], [5.012, 0.698, 8.004], [2.661, 8.774, 8.73], [3.067, 4.83, 5.274], [4.914, 1.627, 12.408], [8.626, 5.834, 8.969], [2.92, 5.66, 20.905], [7.958, 8.301, 19.683], [2.606, 2.382, 24.782], [9.004, 2.588, 17.542], [2.065, 8.643, 18.202], [1.093, 2.72, 16.982], [7.855, 8.78, 24.355], [2.604, 6.193, 23.26], [0.855, 8.781, 24.358], [0.855, 3.529, 24.357], [7.856, 7.307, 22.967], [2.705, 9.295, 19.958], [0.854, 10.031, 22.773], [7.459, 5.908, 19.2], [0.856, 2.058, 22.967], [6.106, 7.635, 24.781], [0.856, 4.781, 22.774], [2.615, 1.997, 18.481], [9.603, 10.074, 24.728], [8.978, 6.951, 17.27], [1.901, 3.856, 19.057], [9.683, 4.992, 18.944], [9.604, 2.382, 24.781], [9.507, 10.78, 21.116], [4.356, 8.78, 24.358], [7.854, 2.057, 22.967], [5.198, 3.877, 16.85], [6.104, 6.193, 23.259], [4.131, 2.119, 19.783], [5.24, 10.08, 18.668], [5.828, 5.97, 21.068], [6.614, 3.456, 20.556], [2.605, 7.633, 24.783], [10.799, 8.841, 19.328], [6.104, 0.944, 23.256], [9.605, 7.633, 24.782], [7.94, 0.503, 18.782], [0.446, 9.243, 16.61], [4.353, 4.779, 22.776], [0.917, 10.323, 20.65], [7.854, 10.03, 22.771], [4.772, 0.384, 16.99], [4.353, 10.03, 22.774], [9.157, 8.244, 14.659], [2.602, 10.075, 24.731], [2.604, 0.944, 23.258], [0.855, 7.308, 22.968], [9.605, 0.945, 23.256], [6.105, 2.384, 24.782], [6.104, 4.825, 24.733], [1.278, 6.663, 18.605], [9.44, 6.29, 21.119], [7.855, 3.529, 24.358], [4.355, 2.057, 22.968], [7.894, 5.766, 14.189], [4.354, 7.306, 22.971], [7.853, 4.78, 22.774], [2.602, 4.824, 24.734], [8.257, 4.584, 20.703], [9.605, 6.194, 23.258], [5.909, 7.376, 19.623], [2.01, 2.78, 14.426], [4.608, 4.616, 18.843], [4.404, 10.458, 20.578], [4.832, 3.94, 20.776], [9.604, 4.823, 24.73], [2.593, 0.831, 21.239], [7.662, 10.047, 20.659], [6.105, 10.075, 24.73], [10.387, 3.19, 18.959], [9.65, 7.085, 19.277], [4.355, 3.529, 24.358], [3.936, 2.306, 16.927], [3.483, 5.148, 16.703], [6.008, 4.656, 12.075], [0.497, 1.852, 13.072], [8.001, 1.284, 17.336], [5.428, 4.256, 14.882], [6.166, 0.828, 21.16], [7.506, 6.127, 17.47], [2.455, 7.614, 16.313], [7.097, 4.555, 16.894], [0.1, 3.509, 12.159], [9.436, 3.042, 20.64], [9.928, 9.674, 15.408], [0.273, 0.203, 14.315], [0.871, 1.303, 19.249], [3.511, 3.812, 12.011], [0.886, 3.414, 15.449], [5.759, 8.849, 20.87], [2.838, 10.538, 17.56], [2.83, 5.679, 19.122], [6.375, 1.845, 16.948], [6.713, 4.441, 13.724], [6.206, 7.174, 17.432], [2.534, 6.098, 15.666], [1.012, 5.229, 15.506], [8.64, 0.158, 16.103], [7.499, 3.078, 13.702], [3.853, 7.298, 18.79]]}, "run_times": ["melt and quench of 2 cells with the learned potential PET-MAD, 64 runs (172 atoms): 3,737 to 7,446 s each on 4 vCPUs (AMD EPYC, Intel Xeon).", "r²SCAN relaxation, 128 runs (172 atoms): 113 to 1,363 s each on 16 vCPUs (AMD EPYC, Intel Xeon).", "HSE06 single point, 4 runs (172 atoms): 660 to 1,230 s each on 16 vCPUs (AMD EPYC, Intel Xeon)."]}